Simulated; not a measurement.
{"material": "amorphous Hf₇₅Lu₂₅ oxide", "nominal_atomic_percent": {"Hf": 26.09, "Lu": 8.7, "O": 65.22}, "how_its_cells_were_made": "The learned potential PET-MAD-S 1.6 cooled 6 melts of about 100 atoms (starting temperature 4200 to 4500 K) at 93 to 300 K/ps, with its pressure corrected to DFT's, to 45% of their starting temperature, and then to 300 K in a few ps. VASP, in r²SCAN+rVV10 without spin, then relaxed each glass's atoms and volume at 0 K. Springs kept the hot anions from pairing. So fast a quench leaves more disorder than a real glass has, and the composition may really crystallise or unmix.", "cells": 6, "density": {"method": "The volume that VASP's r²SCAN+rVV10 gave after the learned potential's quench.", "known_error": "It was 4% from the measured density (root mean square) in 45 oxide glasses and dense films.", "g_per_cm3": 9.4}, "thermal_conductivity": {"method": "Calculated by the harmonic theory of Allen and Feldman, in r²SCAN+rVV10 without spin, by our plane-wave PAW DFT code. That relaxed each cell's atoms again at its volume, to 0.003 eV/Å, and found its force constants by perturbation theory, at 500 eV and Γ. They were interpolated to 4×4×4 wavevectors, with the long-ranged forces of the Born charges. A mode's diffusivity sums its couplings to the others by the heat flux, and we gave that sum's delta function a Gaussian's standard deviation of 1 to 1.1 meV, which is four spacings of the lower half of the modes. The modes have Bose–Einstein statistics, and the structure is frozen at every temperature. Anharmonicity, the long free paths of sound waves, any electrons' heat and a film's interfaces are left out.", "known_error": "It usually reads low, and it failed its check on films. For about 55 bulk oxide glasses at room temperature, it gave a median 0.8 of the measured value, and 0.65 to 1.1 for eight in ten. About a quarter of those were measured as diffusivities, which we multiplied by our own heat capacities. For 19 oxide and nitride films the median was 0.8 too, but that range was 0.5 to 1.6, and it predicted the changes between one laboratory's films no better than assuming none. In–Zn and In–Ga–Zn oxides read 0.45 to 0.75, and no oxide of Hf or Zr could be checked. Other temperatures are nearly unchecked, and the cold values can be much lower still, as Si₃N₄'s was at 100 K.", "numerical_tests": "In tests on three to fourteen oxide cells each, other k-points, a higher cutoff or HSE06 moved the value at 300 K by under 2%. Twice the atoms moved Al₂O₃'s by 2%, and SiO₂'s by −1 ± 8%. VASP's force constants, with our own sum, agreed within 3% in two cells.", "cautions": ["Some of these results are doubtful; see the notes after them."], "at_300_k_w_per_m_k": 0.797, "its_standard_error_over_the_cells": 0.01, "by_cell_at_300_k_w_per_m_k": {"1": 0.837, "2": 0.815, "3": 0.794, "4": 0.749, "5": 0.766, "6": 0.823}, "thermal_diffusivity_at_300_k_mm2_per_s": 0.319, "by_temperature_w_per_m_k": {"100 K": 0.404, "150 K": 0.55, "200 K": 0.66, "250 K": 0.74, "300 K": 0.797, "400 K": 0.868, "500 K": 0.907, "600 K": 0.931}, "notes_on_the_results": {"cautions": ["In cell 1, the Bragg reflections are near or over our limit for a glass, so there may be some crystalline order.", "In cell 5, some interpolated modes away from Γ are imaginary, and are left out."]}}, "minimum_thermal_conductivity": {"method": "Cahill and Pohl's formula, for comparison, with the speeds of sound from Voigt's averages of VASP's r²SCAN+rVV10 elastic constants. For those a learned potential proposed how the ions follow a strain.", "known_error": "For about 75 oxides and nitrides, the value at 300 K was a median 1.0 times the measured one, and 0.7 to 1.6 for eight in ten. Such cells' Young's moduli average about a fifth under the measured ones, so the speeds are probably a tenth low.", "longitudinal_and_transverse_speeds_km_per_s": [4.47, 2.36], "at_300_k_w_per_m_k": 0.86, "at_high_temperature_w_per_m_k": 0.94}, "thermodynamics": {"method": "Our harmonic sums over the same r²SCAN+rVV10 modes of our DFT code, at constant volume.", "known_error": "They weren't checked against measurements. They leave out anharmonicity, expansion, the glass transition and the configurational entropy.", "heat_capacity_j_per_g_k": {"100 K": 0.117, "150 K": 0.171, "200 K": 0.212, "250 K": 0.244, "300 K": 0.266, "400 K": 0.295, "500 K": 0.311, "600 K": 0.32}, "vibrational_entropy_at_300_k_j_per_k_and_mole_of_atoms": 21.4, "zero_point_energy_mev_per_atom": 64.9}, "vibrations": {"method": "Our sums over the same harmonic r²SCAN+rVV10 modes and Allen–Feldman diffusivities of our DFT code, with the cells pooled. A participation ratio is 1 where all atoms share a mode's energy equally.", "known_error": "They weren't checked against measurements. In four cells of various glasses, VASP's wavenumbers agreed within about 5 cm⁻¹ (root mean square). So small a cell describes the lowest band poorly, and overstates a localised mode's participation ratio.", "columns": ["per cent of the modes", "their mean diffusivity in mm²/s", "per cent of the conductivity at 300 K", "their mean participation ratio at Γ", "per cent of the infrared intensity at Γ, by the Born charges of every cell"], "by_wavenumber_per_cm": {"0 to 50": [2.3, 0.695, 6.6, 0.19, 0.2], "50 to 100": [9.5, 0.426, 16.3, 0.24, 0.9], "100 to 150": [10.8, 0.375, 16.0, 0.27, 1.6], "150 to 200": [9.6, 0.303, 11.2, 0.32, 3.5], "200 to 250": [7.7, 0.213, 6.1, 0.33, 6.3], "250 to 300": [6.2, 0.259, 5.7, 0.32, 12.6], "300 to 350": [6.2, 0.284, 5.9, 0.3, 15.3], "350 to 400": [6.8, 0.31, 6.6, 0.32, 14.6], "400 to 450": [7.0, 0.31, 6.4, 0.31, 13.6], "450 to 500": [7.2, 0.292, 5.6, 0.31, 9.7], "500 to 550": [6.7, 0.285, 4.7, 0.3, 6.9], "550 to 600": [5.8, 0.265, 3.5, 0.28, 5.8], "600 to 650": [4.0, 0.271, 2.2, 0.25, 3.3], "650 to 700": [3.3, 0.247, 1.5, 0.25, 2.0], "700 to 750": [3.4, 0.22, 1.2, 0.22, 1.9], "750 to 800": [2.2, 0.116, 0.4, 0.14, 0.9], "800 to 850": [1.0, 0.05, 0.1, 0.05, 0.7], "850 to 900": [0.1, 0.08, 0.0, 0.03, 0.2]}}, "dielectric_response": {"method": "Perturbation theory in r²SCAN+rVV10 by our DFT code, on a shifted 2×2×2 mesh, with the ions' part from the harmonic modes at Γ. One soft mode can dominate that part in a cell, so these are medians over every cell.", "known_error": "These weren't themselves checked against measurements. In 356 oxide cells both constants were a median 2% above those of a method in VASP, whose static constant erred by about 25% against measured oxides. That one was 1.6 to 1.8 times too high for five of nine films with much La or Zr, and only 0.4 to 0.6 of the four highest measured constants, those of Nb₂O₅, SrTa₂O₆, LaLuO₃ and a bismuth borate.", "electronic_dielectric_constant": 4.21, "static_dielectric_constant": 19.7, "mean_born_charges_e": {"Hf": 4.92, "Lu": 3.79, "O": -2.47}}, "notes_on_the_results": {"remarks": ["2 of the 6 melts showed Bragg peaks at first, and ended amorphous only when cooled again, faster."]}, "run_times": ["r²SCAN+rVV10 relaxation, perturbation theory with a field and Allen–Feldman sums in our DFT code, 6 runs (98 to 103 atoms): 725 to 1,096 s each on 16 vCPUs (AMD EPYC)."]}